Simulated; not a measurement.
{"material": "HfO2 with Gd on 6.25% of the cation sites and compensating vacancies on 1.56% of the O sites, as a (001) film at -1% biaxial strain", "series": ["Fluorite oxides with 2 Gd on cation sites and 1 anion vacancy, in a cell of 32 formula units, as a (001) film at -1% strain: the host changes", "HfO2 with 2 X on cation sites and 1 anion vacancy, in a cell of 32 formula units, as a (001) film at -1% strain: the element X changes", "HfO2 with 2 Gd on cation sites and 1 anion vacancy, in a cell of 32 formula units, as a (001) film: the strain changes"], "method": "Plane-wave PAW DFT in our DFT code, with static nuclei, in a neutral periodic cell of 32 formula units, Hf30Gd2O63. Structures were searched with the learned potential PET-MAD, which also proposed the steps, and relaxed on r²SCAN+rVV10's forces at the k-point (¼, ¼, ¼). Values in r²SCAN, PBEsol and LDA are each relaxed again in that functional, on its own lattice, and HSE06's are single points on the r²SCAN+rVV10 structures. Energies, gaps and charges are taken on four k-points that include Γ, after a search for lower electronic states, which also tries spin in the main method, and in the others if the gap is narrow. A gap is between the last filled and the first empty level there, a defect's included. The smooth cutoff is centred at 570 eV, or 510 eV in HSE06. The film is a bulk cell with no surfaces, whose plane is held at this strain from the same composition's stress-free polar phase (positive is tensile). It can stretch and shear out of that plane. The polar phase's long axis is a, its polar and spacer layers alternate along b, and its polar axis is c. Space groups are those of the pure oxides. The starting state was tested for a plateau by relaxing its atoms further, towards 0.001 eV/Å, and then its cell if they moved, and any fall of over 0.5 meV per formula unit was kept. The reversed states and any minimum on a route weren't tested so. The cations are in one fixed quasi-random arrangement. The 4f shell of Gd is held in the core. Coordinations are Hoppe's effective ones, with their weighted bond lengths. The dopants' and vacancies' sites aren't searched again in the reversed state, so it can differ in energy. Uniform reversal is a climbing elastic band on which the rows of anions along c are held in step, as is the ions' net shift along a and b. The atoms are otherwise free. A barrier is its top over the starting state. That top wasn't tested for a second unstable direction, so a lower way may lie beside it. The polarisation is half the charge that a reversal moves along c, by Berry phases. Those phases, and the images' and the reversed state's energies, are at (¼, ¼, ¼). The steepest slope is the field along c at which the band's own path would run downhill throughout. Nothing is relaxed in a field, so it only estimates the intrinsic coercive field. Real films switch by nuclei and moving walls, at lower fields. The free path holds no atoms, and its barrier depends on the cell's size. It was searched with PET-MAD, on which its way between the saddles rests. The other methods have only the saddle that is highest in the main one.", "known_errors": ["The checks against measurements give mean differences, for r²SCAN+rVV10 unless another method is named. Our marks were set beforehand. A value's is in brackets, and changes between compositions or stresses have to be within 50% of their size, with 80% going the right way.", "The polarisation by the tetragonal route, against spontaneous ones inferred from Y-doped HfO2 films: 12% off on 3 values (mark 20%). This met our marks.", "That polarisation, against √3 times the remanent one of (111) HfO2 films with Ce, Y or Zr: 2.1 times as large on 5 values (mark 20%); the changes are 46% off; 2 of 2 go the right way. This missed our marks. A remanent value counts only the part of a film that is polar and switches.", "The steepest slope of a uniform reversal's energy against its polarisation, on the route where it's least, against the coercive fields along c of (111) HfO2 films with Ce, Y or Zr: 7.7 times as large on 5 values (mark 50%). This missed our marks. Films switch by nuclei and moving walls.", "Barriers have no measured values. Other dopants weren't checked, nor the effects of vacancies or strain.", "VASP's r²SCAN+rVV10 differs by 4% on 22 barriers (of 74 meV per formula unit on average).", "In undoped crystals, on 24 barriers (of 106 meV per formula unit on average), the differences from the RPA are 5% for r²SCAN+rVV10, 7% for r²SCAN, 5% for PBEsol, 9% for LDA and 12% for HSE06.", "The free path is searched twice, the second time harder, and the lower sound one is kept. ", "Our DFT code warns that the Berry phases' mesh is coarse, but 2×2×4 k-points changed 15 polarisations by 0.3% at most.", "Another quasi-random arrangement of the dopants changed 48 uniform barriers by 11% on average, and 37 meV per formula unit at most."], "doubts": ["Some of these results are doubtful; see the notes after them."], "starting_state": {"r²SCAN+rVV10": {"a_b_c_A": [5.198, 4.986, 5.11], "angles_deg": [89.7, 90.0, 90.0], "volume_per_cation_site_A3": 33.11, "by_element": {"Gd": {"coordination": 6.4, "bond_A": 2.282, "bader_charge_e": 2.19}, "Hf": {"coordination": 6.7, "bond_A": 2.122, "bader_charge_e": 2.72}, "O": {"coordination": 3.4, "bond_A": 2.126, "bader_charge_e": -1.37}}, "mean_anion_shifts_from_fluorite_A": {"tetragonal_along_a": 0.337, "polar_along_c": 0.28, "antipolar_along_c": 0.28}, "mean_stress_in_the_plane_GPa": -4.8}, "gap_eV": {"r²SCAN+rVV10": 3.8, "HSE06": 4.91}}, "uniform_reversal": {"by the tetragonal structure": {"motion": "The threefold oxygens go back through their fluorite sites, and the same layers end polar.", "barrier_meV_per_formula_unit": {"r²SCAN+rVV10": 73.9, "r²SCAN": 75.0, "PBEsol": 67.5, "LDA": 64.9, "HSE06": 67.7}, "polarisation_uC_per_cm2": {"r²SCAN+rVV10": 51.7, "r²SCAN": 50.2, "PBEsol": 52.0, "LDA": 53.7}, "steepest_slope_as_a_field_there_and_back_MV_per_cm": {"r²SCAN+rVV10": [19.5, 10.5], "r²SCAN": [20.1, 11.2], "PBEsol": [18.9, 9.8], "LDA": [18.1, 9.6]}, "reversed_state's_energy_meV_per_formula_unit": {"r²SCAN+rVV10": 25.6, "r²SCAN": 24.8, "PBEsol": 22.3, "LDA": 22.9}, "r²SCAN+rVV10": {"tetragonal_minimum": "a distorted one, in which only 61% of the Hf and Zr that could have eight bonds keep them", "anions'_mean_travel_against_the_cations_A": 0.548, "effective_charge_of_an_anion_over_that_travel_e": -1.98, "images": {"charge_switched_uC_per_cm2": [0.0, 6.3, 13.6, 22.0, 32.0, 46.9, 59.6, 68.0, 77.2, 84.7, 91.8, 98.1, 103.5], "energy_meV_per_formula_unit": [0.0, 12.9, 41.5, 65.8, 73.9, 63.7, 53.3, 57.7, 61.9, 57.7, 45.0, 31.7, 25.6], "largest_force_left_eV_per_A": 0.07}}, "top": {"r²SCAN+rVV10": {"a_b_c_A": [5.198, 4.986, 5.118], "angles_deg": [89.7, 90.0, 90.0], "volume_per_cation_site_A3": 33.16, "by_element": {"Gd": {"coordination": 7.1, "bond_A": 2.307, "bader_charge_e": 2.2}, "Hf": {"coordination": 6.4, "bond_A": 2.119, "bader_charge_e": 2.73}, "O": {"coordination": 3.3, "bond_A": 2.127, "bader_charge_e": -1.37}}, "mean_anion_shifts_from_fluorite_A": {"tetragonal_along_a": 0.275, "polar_along_c": 0.103, "antipolar_along_c": 0.086}, "mean_stress_in_the_plane_GPa": -4.8}, "gap_eV": {"r²SCAN+rVV10": 4.16, "HSE06": 5.29}}}, "with the layers changing roles": {"motion": "The spacer layers turn polar as the polar ones turn into spacers. Halfway is the Pbcn structure, or the tetragonal one where the antipolar shift vanishes.", "barrier_meV_per_formula_unit": {"r²SCAN+rVV10": 70.5, "r²SCAN": 69.6, "PBEsol": 63.9, "LDA": 61.3, "HSE06": 63.7}, "polarisation_uC_per_cm2": {"r²SCAN+rVV10": 52.5, "r²SCAN": 50.6, "PBEsol": 51.9, "LDA": 53.6}, "steepest_slope_as_a_field_there_and_back_MV_per_cm": {"r²SCAN+rVV10": [15.0, 10.1], "r²SCAN": [14.9, 9.7], "PBEsol": [14.0, 9.3], "LDA": [13.9, 9.2]}, "reversed_state's_energy_meV_per_formula_unit": {"r²SCAN+rVV10": 22.5, "r²SCAN": 21.9, "PBEsol": 22.0, "LDA": 23.3}, "antipolar_shift_near_halfway_A": {"r²SCAN+rVV10": 0.03, "r²SCAN": 0.03, "PBEsol": 0.03, "LDA": 0.01}, "r²SCAN+rVV10": {"anions'_mean_travel_against_the_cations_A": 0.555, "effective_charge_of_an_anion_over_that_travel_e": -1.98, "images": {"charge_switched_uC_per_cm2": [0.0, 8.9, 18.2, 27.9, 37.6, 47.3, 49.4, 53.5, 60.1, 67.9, 83.2, 95.2, 104.9], "energy_meV_per_formula_unit": [0.0, 14.2, 42.5, 61.5, 66.0, 64.5, 64.8, 65.3, 68.1, 70.4, 58.5, 34.8, 22.5], "largest_force_left_eV_per_A": 0.07}}, "top": {"r²SCAN+rVV10": {"a_b_c_A": [5.198, 4.986, 5.109], "angles_deg": [90.1, 91.3, 90.0], "volume_per_cation_site_A3": 33.09, "by_element": {"Gd": {"coordination": 7.0, "bond_A": 2.294, "bader_charge_e": 2.2}, "Hf": {"coordination": 6.4, "bond_A": 2.121, "bader_charge_e": 2.73}, "O": {"coordination": 3.3, "bond_A": 2.128, "bader_charge_e": -1.37}}, "mean_anion_shifts_from_fluorite_A": {"tetragonal_along_a": 0.268, "polar_along_c": -0.072, "antipolar_along_c": 0.084}, "mean_stress_in_the_plane_GPa": -5.2}, "gap_eV": {"r²SCAN+rVV10": 4.18, "HSE06": 5.3}}}, "across the cation planes": {"motion": "The threefold oxygens go on through a plane of cations, by the Pbcm structure. That moves charge the opposite way to the other two routes.", "barrier_meV_per_formula_unit": {"r²SCAN+rVV10": 158.4, "r²SCAN": 168.0, "PBEsol": 158.4, "LDA": 157.0, "HSE06": 181.6}, "polarisation_uC_per_cm2": {"r²SCAN+rVV10": 66.6, "r²SCAN": 67.6, "PBEsol": 66.6, "LDA": 66.8}, "steepest_slope_as_a_field_there_and_back_MV_per_cm": {"r²SCAN+rVV10": [19.0, 18.3], "r²SCAN": [19.5, 19.1], "PBEsol": [19.5, 18.9], "LDA": [20.2, 19.9]}, "reversed_state's_energy_meV_per_formula_unit": {"r²SCAN+rVV10": 3.5, "r²SCAN": 3.6, "PBEsol": 3.1, "LDA": 2.9}, "r²SCAN+rVV10": {"anions'_mean_travel_against_the_cations_A": 0.695, "effective_charge_of_an_anion_over_that_travel_e": -2.01, "images": {"charge_switched_uC_per_cm2": [0.0, 7.8, 17.6, 30.8, 46.5, 63.9, 83.4, 100.8, 115.0, 125.6, 133.1], "energy_meV_per_formula_unit": [0.0, 12.2, 49.3, 95.2, 140.0, 158.2, 141.4, 99.7, 49.0, 13.7, 3.5], "largest_force_left_eV_per_A": 0.08}}, "top": {"r²SCAN+rVV10": {"a_b_c_A": [5.198, 4.986, 5.04], "angles_deg": [90.9, 89.9, 90.0], "volume_per_cation_site_A3": 32.65, "by_element": {"Gd": {"coordination": 6.3, "bond_A": 2.307, "bader_charge_e": 2.19}, "Hf": {"coordination": 6.1, "bond_A": 2.105, "bader_charge_e": 2.71}, "O": {"coordination": 3.1, "bond_A": 2.101, "bader_charge_e": -1.36}}, "mean_anion_shifts_from_fluorite_A": {"tetragonal_along_a": 0.355, "polar_along_c": 0.607, "antipolar_along_c": 0.607}, "mean_stress_in_the_plane_GPa": -3.6}, "gap_eV": {"r²SCAN+rVV10": 3.83, "HSE06": 4.89}}}}, "easiest_uniform_route": {"r²SCAN+rVV10": "with the layers changing roles", "r²SCAN": "with the layers changing roles", "PBEsol": "with the layers changing roles", "LDA": "with the layers changing roles", "HSE06": "with the layers changing roles"}, "lowest_free_path_found": {"search": "PET-MAD relaxed 14 paths, towards 3 reversed states. The one that was kept, by its r²SCAN+rVV10 top, began as the route across the cation planes, taken by single rows of oxygen. It has 10 high summits in PET-MAD, of which r²SCAN+rVV10 refined 1.", "barrier_meV_per_formula_unit": {"r²SCAN+rVV10": 32.6, "r²SCAN": 31.7, "PBEsol": 30.0, "LDA": 33.0, "HSE06": 33.2}, "PET-MAD": {"deepest_well_on_the_way_under_both_polar_states_meV_per_formula_unit": 40}, "r²SCAN+rVV10": {"barrier_eV_per_cell": 1.04, "barrier_over_the_lowest_uniform_one": 0.46, "rows_of_oxygen_at_the_top": {"under a fifth of the way": 0, "on their way": 3, "over four fifths of the way": 5}}, "top": {"r²SCAN+rVV10": {"a_b_c_A": [5.198, 4.986, 5.133], "angles_deg": [92.7, 90.4, 90.0], "volume_per_cation_site_A3": 33.22, "by_element": {"Gd": {"coordination": 6.4, "bond_A": 2.281, "bader_charge_e": 2.2}, "Hf": {"coordination": 6.6, "bond_A": 2.118, "bader_charge_e": 2.72}, "O": {"coordination": 3.3, "bond_A": 2.121, "bader_charge_e": -1.36}}, "mean_anion_shifts_from_fluorite_A": {"tetragonal_along_a": 0.287, "polar_along_c": 0.864, "antipolar_along_c": 0.86}, "mean_stress_in_the_plane_GPa": -4.3}, "gap_eV": {"r²SCAN+rVV10": 4.08, "HSE06": 5.19}}}, "changes": {"from": "HfO2 with Gd on 6.25% of the cation sites and compensating vacancies on 1.56% of the O sites, as a (001) film at 0% biaxial strain", "the barrier to uniform reversal by the tetragonal structure, in meV per formula unit": {"r²SCAN+rVV10": 0.1, "r²SCAN": 1.2, "PBEsol": -0.5, "LDA": -0.4, "HSE06": -1.4, "methods_agree_on_the_sign": "too close to tell"}, "the barrier to uniform reversal with the layers changing roles, in meV per formula unit": "Not compared, as the two cases' bands pass by different structures halfway.", "the barrier to uniform reversal across the cation planes, in meV per formula unit": {"r²SCAN+rVV10": -3.5, "r²SCAN": -5.7, "PBEsol": -4.1, "LDA": -3.4, "HSE06": -7.1, "methods_agree_on_the_sign": "yes"}, "the barrier on the lowest free path found, in meV per formula unit": {"r²SCAN+rVV10": -1.6, "r²SCAN": -1.7, "PBEsol": -1.2, "LDA": -0.8, "HSE06": -1.5, "methods_agree_on_the_sign": "too close to tell", "note": "The other case's record lists a doubt on this."}, "the polarisation that reverses by the tetragonal structure, in μC/cm²": {"r²SCAN+rVV10": 2.7, "r²SCAN": 3.0, "PBEsol": 2.7, "LDA": 2.2, "methods_agree_on_the_sign": "yes"}, "the polarisation that reverses across the cation planes, in μC/cm²": {"r²SCAN+rVV10": -0.4, "r²SCAN": -0.7, "PBEsol": -0.4, "LDA": 0.0, "methods_agree_on_the_sign": "too close to tell"}}, "r²SCAN+rVV10_structure_at_the_top_with_the_layers_changing_roles": {"cell_A": [[10.397, 0.0, 0.0], [0.0, 9.972, 0.0], [-0.228, -0.022, 10.214]], "fractional_positions": {"Gd": "0.0000 0.9945 0.0249; 0.2441 0.5000 0.2730", "Hf": "0.0072 0.0013 0.5222; 0.9903 0.2544 0.2765; 0.9954 0.2577 0.7737; 0.0032 0.5028 0.0188; 0.0113 0.4952 0.5230; 0.9901 0.7529 0.2769; 0.9969 0.7520 0.7682; 0.2403 0.9940 0.2818; 0.2429 0.9927 0.7724; 0.2373 0.2328 0.0059; 0.2632 0.2517 0.5230; 0.2428 0.4999 0.7782; 0.2560 0.7585 0.0300; 0.2613 0.7499 0.5243; 0.5003 0.0151 0.0260; 0.5098 0.0004 0.5268; 0.5063 0.2475 0.2797; 0.4926 0.2627 0.7796; 0.5080 0.5206 0.0106; 0.5057 0.5043 0.5211; 0.5001 0.7584 0.2760; 0.4908 0.7643 0.7782; 0.7453 0.0014 0.2716; 0.7455 0.9902 0.7744; 0.7563 0.2454 0.0141; 0.7576 0.2499 0.5248; 0.7386 0.5009 0.2710; 0.7461 0.4955 0.7699; 0.7579 0.7485 0.0152; 0.7586 0.7495 0.5203", "O": "0.1586 0.1120 0.1368; 0.0905 0.1108 0.3759; 0.1668 0.1132 0.6254; 0.1086 0.1250 0.8791; 0.0993 0.3606 0.1413; 0.1391 0.3613 0.4071; 0.1053 0.3722 0.6533; 0.1411 0.3738 0.8970; 0.1524 0.6115 0.1119; 0.0954 0.6197 0.3880; 0.1626 0.6187 0.6348; 0.0906 0.6101 0.8721; 0.1126 0.8557 0.1581; 0.1472 0.8702 0.4058; 0.1022 0.8733 0.6496; 0.1460 0.8635 0.8924; 0.3988 0.1751 0.1248; 0.3489 0.1332 0.3844; 0.4181 0.1403 0.6350; 0.3512 0.1311 0.8800; 0.4007 0.3777 0.3906; 0.3536 0.3863 0.6485; 0.3872 0.3831 0.9120; 0.4009 0.6352 0.1359; 0.3573 0.6398 0.3944; 0.4148 0.6380 0.6381; 0.3501 0.6374 0.8862; 0.3544 0.8968 0.1468; 0.3987 0.8840 0.3989; 0.3555 0.8839 0.6498; 0.3926 0.8863 0.9022; 0.6444 0.1360 0.1428; 0.6005 0.1128 0.3892; 0.6664 0.1095 0.6318; 0.6004 0.1315 0.8896; 0.5639 0.3950 0.1535; 0.6503 0.3660 0.3916; 0.6018 0.3648 0.6429; 0.6401 0.3826 0.8972; 0.6512 0.6318 0.1354; 0.5968 0.6171 0.3836; 0.6636 0.6090 0.6269; 0.6056 0.6337 0.8815; 0.5950 0.8895 0.1531; 0.6487 0.8688 0.3963; 0.6044 0.8655 0.6493; 0.6386 0.8836 0.9052; 0.8885 0.1387 0.1429; 0.8457 0.1348 0.3884; 0.9158 0.1403 0.6312; 0.8490 0.1268 0.8819; 0.8357 0.3845 0.1439; 0.8946 0.3852 0.3977; 0.8554 0.3816 0.6502; 0.8919 0.3699 0.9007; 0.9055 0.6355 0.1316; 0.8421 0.6375 0.3770; 0.9107 0.6359 0.6269; 0.8490 0.6196 0.8877; 0.8454 0.8749 0.1526; 0.8969 0.8820 0.3990; 0.8532 0.8837 0.6446; 0.8835 0.8638 0.8891"}}, "notes_on_the_results": {"doubts": ["In r²SCAN the band with the layers changing roles turns sharply at its highest image, which thus wasn't climbing when the band ended. So that barrier is only that image's height, and may be no saddle's.", "In PET-MAD the free path passes through a structure 40 meV per formula unit below both polar states. The barrier that is given counts from the start, and the climb out of that structure is larger."]}, "run_times": ["tighter r²SCAN+rVV10 relaxations of the phases in our DFT code, 6 runs (95 atoms): 72 to 369 s each on 8 vCPUs (AMD EPYC, AMD EPYC 9755).", "one route's r²SCAN+rVV10 relaxations and elastic bands in our DFT code, with starts and steps from PET-MAD, 4 runs (95 atoms): 1,049 to 1,690 s each on 8 vCPUs (AMD EPYC 9755).", "a search for paths with PET-MAD, and its r²SCAN+rVV10 saddles in our DFT code, 2 runs (95 atoms): 1,595 to 1,966 s each on 16 vCPUs (Intel Xeon 6975P-C).", "r²SCAN+rVV10 single points in our DFT code, with a search for lower electronic states and Bader charges (95 atoms): 2,175 s on 8 vCPUs (AMD EPYC 9755).", "the phases, bands and saddle relaxed again in r²SCAN, in our DFT code, with steps from PET-MAD (95 atoms): 3,169 s on 8 vCPUs (AMD EPYC 9755).", "tighter r²SCAN relaxations of the phases in our DFT code (95 atoms): 314 s on 8 vCPUs (AMD EPYC 9755).", "r²SCAN single points in our DFT code, with a search for lower electronic states (95 atoms): 1,107 s on 8 vCPUs (AMD EPYC 9755).", "the phases, bands and saddle relaxed again in PBEsol, in our DFT code, with steps from PET-MAD (95 atoms): 2,426 s on 8 vCPUs (AMD EPYC 9755).", "tighter PBEsol relaxations of the phases in our DFT code (95 atoms): 278 s on 8 vCPUs (AMD EPYC 9755).", "PBEsol single points in our DFT code, with a search for lower electronic states (95 atoms): 640 s on 8 vCPUs (AMD EPYC 9755).", "the phases, bands and saddle relaxed again in LDA, in our DFT code, with steps from PET-MAD (95 atoms): 2,077 s on 8 vCPUs (AMD EPYC 9755).", "tighter LDA relaxations of the phases in our DFT code (95 atoms): 224 s on 8 vCPUs (AMD EPYC 9755).", "LDA single points in our DFT code, with a search for lower electronic states (95 atoms): 612 s on 8 vCPUs (AMD EPYC 9755).", "HSE06 single points in our DFT code, with a search for lower electronic states (95 atoms): 83 s on one H100.", "r²SCAN+rVV10 single points in our DFT code, with a search for lower electronic states and Berry phases (95 atoms): 2,540 s on 8 vCPUs (AMD EPYC 9755).", "r²SCAN single points in our DFT code, with a search for lower electronic states and Berry phases (95 atoms): 3,020 s on 8 vCPUs (AMD EPYC 9755).", "PBEsol single points in our DFT code, with a search for lower electronic states and Berry phases (95 atoms): 1,810 s on 8 vCPUs (AMD EPYC 9755).", "LDA single points in our DFT code, with a search for lower electronic states and Berry phases (95 atoms): 1,627 s on 8 vCPUs (AMD EPYC 9755)."]}